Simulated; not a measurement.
{"formula": "W3Se2S4", "space_group": "P3m1", "property": "Seebeck coefficient against doping and temperature", "of": {"carriers": "holes"}, "method": {"name": "Boltzmann equation at a constant relaxation time, on HSE06's bands with spin–orbit coupling, as our own script fitted them to its levels and r²SCAN's", "program": "The DFT code and BoltzTraP2 26.3.1", "known_error": "In our tests on 16 doped crystals with gaps under 1 eV in r²SCAN, it missed 66 measured coefficients by 20 μV/K in the median, and nine in ten by under 70. Our checks add no k-points between the lines that a note describes, so a value can occasionally be off by several times what they show, above all where many bands cross near an edge, as in a supercell."}, "notes": ["Each mass is that of one parabolic band with as many holes and the same conductivity or Seebeck coefficient. Those are of the holes alone, and count the undoped crystal's own among them.", "While one sign of carrier conducts, the coefficient depends on how the relaxation time changes with energy, and not on its length. The second set of values has scattering in proportion to the density of states, which in doped crystals missed measurements by more, nearly always falling short, and sometimes had the wrong sign.", "Doping only moves the Fermi level in the static crystal's bands, which is crude at 10²¹ per cm³. Phonon drag and polarons are left out, and whether the crystal can be so doped or so heated isn't calculated.", "The remaining notes are on the crystal's structure and ground state.", "With spin–orbit coupling a gap in r²SCAN+rVV10 is usually too narrow, so it needn't be nearer the real one than the gap without."], "caution": "Some of these results are doubtful; see the notes after them.", "structure": {"cell": {"a": 3.21, "c": 19.662}, "sites": [["W", "1a", 0, 0, 0], ["W", "1a", 0, 0, 0.3569], ["W", "1b", "1/3", "2/3", 0.6729], ["Se", "1b", "1/3", "2/3", 0.0864], ["Se", "1b", "1/3", "2/3", 0.9136], ["S", "1a", 0, 0, 0.5941], ["S", "1a", 0, 0, 0.7517], ["S", "1b", "1/3", "2/3", 0.2781], ["S", "1b", "1/3", "2/3", 0.4357]], "relaxed_in": "r²SCAN+rVV10", "starting_structure": "a calculated one from the Alexandria database"}, "values": {"net_doping_per_cm3": [1e+18, 1e+19, 1e+20, 1e+21], "seebeck_coefficient_microvolt_per_K": {"300 K": [430, 232, 58, 25], "600 K": [494, 296, 111, 54], "900 K": [503, 344, 159, 81]}, "seebeck_coefficient_with_scattering_by_density_of_states_microvolt_per_K": {"300 K": [421, 223, 45, -13], "600 K": [474, 276, 80, -10], "900 K": [492, 307, 109, -7]}, "seebeck_coefficient_by_axis_microvolt_per_K": {"a": {"300 K": [430, 232, 58, 22], "600 K": [494, 296, 110, 49], "900 K": [502, 342, 157, 76]}, "c": {"300 K": [null, null, null, null], "600 K": [null, null, null, null], "900 K": [null, null, null, null]}}, "conductivity_over_relaxation_time_1e18_per_ohm_m_s": {"300 K": [0.047, 0.46, 3.9, 19], "600 K": [0.042, 0.41, 3.7, 20], "900 K": [0.039, 0.37, 3.3, 20]}, "conductivity_over_relaxation_time_by_axis_1e18_per_ohm_m_s": {"a": {"300 K": [0.07, 0.69, 5.9, 28], "600 K": [0.063, 0.62, 5.5, 28], "900 K": [0.058, 0.55, 4.9, 28]}, "c": {"300 K": [null, null, null, null], "600 K": [null, null, null, null], "900 K": [null, null, null, null]}}, "undoped_seebeck_coefficient_microvolt_per_K": {"600 K": -272, "900 K": -216}, "undoped_seebeck_coefficient_with_scattering_by_density_of_states_microvolt_per_K": {"600 K": 233, "900 K": 167}, "undoped_seebeck_coefficient_by_axis_microvolt_per_K": {"a": {"600 K": -271, "900 K": -213}, "c": {"600 K": null, "900 K": null}}, "undoped_conductivity_over_relaxation_time_1e18_per_ohm_m_s": {"600 K": 0.00026, "900 K": 0.012}, "undoped_conductivity_over_relaxation_time_by_axis_1e18_per_ohm_m_s": {"a": {"600 K": 0.00039, "900 K": 0.018}, "c": {"600 K": null, "900 K": null}}, "undoped_carriers_of_each_sign_per_cm3": {"600 K": 2400000000000000.0, "900 K": 1.3e+17}, "fermi_level_below_the_valence_band_top_eV": {"300 K": [-0.08, -0.01, 0.11, 0.49], "600 K": [-0.2, -0.07, 0.1, 0.48], "900 K": [-0.33, -0.15, 0.07, 0.46]}, "conductivity_mass_in_electron_masses": {"300 K": [0.6, 0.61, 0.71, 1.5], "600 K": [0.67, 0.68, 0.77, 1.4], "900 K": [0.76, 0.77, 0.85, 1.4]}, "seebeck_mass_in_electron_masses": {"300 K": [0.61, 0.59, 0.42, 0.82], "600 K": [0.5, 0.49, 0.44, 0.91], "900 K": [0.48, 0.48, 0.48, 0.94]}, "highest_power_factor_over_relaxation_time_1e10_W_per_m_K2_s": {"300 K": 2.7, "600 K": 5.7, "900 K": 13}, "doping_at_that_power_factor_per_cm3": {"300 K": 2e+19, "600 K": 1e+21, "900 K": 1e+21}, "seebeck_coefficient_at_that_power_factor_microvolt_per_K": {"300 K": 171, "600 K": 54, "900 K": 81}, "with_a_coefficient_of_at_least_100_microvolt_per_K": {"highest_power_factor_over_relaxation_time_1e10_W_per_m_K2_s": {"600 K": 5.1, "900 K": 8.4}, "doping_at_that_power_factor_per_cm3": {"600 K": 4e+19, "900 K": 3e+20}, "seebeck_coefficient_at_that_power_factor_microvolt_per_K": {"600 K": 171, "900 K": 101}}, "gap_of_these_bands_eV": 1.06}, "ground_state": {"method": "r²SCAN+rVV10", "program": "dft", "energy_above_hull_meV_per_atom": 20, "magnetic_order": "none"}, "notes_on_the_results": {"notes": ["The bands are r²SCAN's, corrected by a fit to HSE06's own levels at 39 k-points. Near the edges the fit misses a point that is left out of it by about 2 meV, on average.", "The bands have a gap of 1.06 eV, against a gap of 0.81 eV in r²SCAN with spin–orbit coupling.", "The sums count the calculated bands' states within 1.2 eV of the band edges, with BoltzTraP2's limit on the Fermi function's argument (fd._FD_XMAX) set to 60. For the second set, our script finds the mean squared velocity at each energy in bins of 0.005 meV, on up to eight randomly shifted k-meshes.", "BoltzTraP2 interpolated the bands from 316 k-points that symmetry leaves distinct, and misses further points near the edges by about 2 meV. The crystal's lattice planes lie up to 19.7 Å apart, so each k-point near a band edge was put on a line of 16 across the zone, at right angles to those planes. As a check, the sums were repeated with lines of half as many, and with a Fourier series that is smoother from one line to the next, each time with other random shifts. That changes the given tables of Seebeck coefficients and conductivities by 4% or less, with a coefficient's size taken as at least 86 μV/K and at most 500. Any that it changes by over 5%, or doesn't give, is null, as is an axis's coefficient wherever its conductivity is. So is any mass or power factor that rests on one, or itself changes by over 10%, or whose best doping isn't settled. The values along an axis are null wherever it conducts under 2% as well as the best, since the fit's errors of a few meV can exceed the bands' own dispersion along it.", "The undoped crystal's own electrons and holes change the coefficient by 10 μV/K or more up to 10¹⁸ per cm³ at 900 K, and the second set's often at heavier doping and lower temperature too. Those values hang on the gap, and on giving electrons and holes the same relaxation time.", "The undoped values hang on the gap, and the coefficient above all on the assumption that electrons and holes have the same relaxation time. At 600 and 900 K the two sets disagree even in its sign, so the bands alone don't settle it. At 600 K they hold only for a perfect crystal, since a real one's defects can outnumber so few carriers. At 300 K so few carriers cross the gap that they aren't given.", "The values without an axis are for grains of all orientations side by side. It can conduct under 5% as well along c as it does at best, so the coefficient there is of little use, and a few carriers of the other sign can set it.", "The highest power factor is sought among the dopings of 10¹⁷ to 10²¹ per cm³ that give the coefficient the carriers' own sign, and leave the Fermi level within 0.5 eV of the gap. At 600 and 900 K it is still rising at one of those limits. At 600 and 900 K its coefficient is under 100 μV/K in size, so the carriers' own conduction of heat would leave a poor thermoelectric.", "The remaining notes are on the crystal's structure and ground state.", "At its size, the gap in r²SCAN+rVV10 is typically 20 to 40% too narrow, by our tests, and can be under half the real one."]}, "run_times": {"this_property": ["r²SCAN single point, 2 runs (9 atoms): 9 s (98 k-points) and 14 s (288 k-points) on 4 vCPUs (AMD EPYC).", "r²SCAN single point with band energies, 2 runs (9 atoms, 98 k-points): 11 s (bands at 15 k-points) and 18 s (bands at 72 k-points) on 4 vCPUs (AMD EPYC).", "r²SCAN+SOC single point with band energies, 3 runs (9 atoms, 98 k-points): from 8 s (bands at 10 k-points) to 17 s (bands at 51 k-points) on 16 vCPUs (AMD EPYC), summing to 40 s.", "r²SCAN+SOC single point with band energies (9 atoms, 98 k-points, bands at 5 k-points): 23 s on 4 vCPUs (AMD EPYC).", "Gaussian-process model of a hybrid's correction to the bands, 3 runs: 1 s each on 4 vCPUs (Intel Xeon), summing to 3 s.", "HSE06+SOC single point with band energies, 2 runs (9 atoms, 25 k-points, light settings): 2.6 min (bands at 15 k-points) and 3.7 min (bands at 19 k-points) on 16 vCPUs (AMD EPYC).", "r²SCAN+SOC single point with band energies, 2 runs (9 atoms, 98 k-points, bands at 126 k-points): 75 to 76 s each on 16 vCPUs (Intel Xeon).", "BoltzTraP2, band interpolation and Boltzmann transport, 3 runs (9 atoms, 16 bands): from 12 s (164 irreducible k-points) to 57 s (316 irreducible k-points) on 4 vCPUs (AMD EPYC), summing to 1.9 min.", "Together these used 2.7 vCPU-hours."]}}